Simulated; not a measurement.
{"material": "Al(001) on PtCoO₂(01−12) (delafossite structure)", "family": "metal films on ceramics with which they would react", "design": {"metal": "Al(001)", "substrate": "PtCoO2(01-12)"}, "interface": "Al(001) on PtCoO₂(01−12) (delafossite structure)", "metal_structure": "fcc", "model": "A clean film on a clean face, at 0 K. It is strained to a common cell with at least six of its atoms to a layer, and never to a smaller one or a multiple of that, even where the two lattices match, so it usually meets the face at many different sites. The work of adhesion is the work to part them, or twice the metal's surface energy if that is less. The contact angle follows from it by the Young–Dupré equation.", "method": "r²SCAN+rVV10 with PAW at 450 eV, in the DFT code. The learned potential PET-MAD searched for the face's reconstruction and the film's placing, and DFT relaxed the lowest that it found, with the ceramic's lower half held and the film's outer layers rigid. There is no dipole correction. Each material's crystal and surface energy, and an insulator's band edges, were calculated once beforehand, and aren't among this design's timed runs.", "check_against_measurements": {"summary": "This method failed its check. On 45 pairs that would react, changes in the work of adhesion were 1.3 J/m² from those of liquid drops, mostly read at second hand, where 0.45 was allowed and predicting none gives 0.94. Under half of the large changes had the right sign. The drops' works were divided by 0.78, for temperature. A real drop lies on the products of its reaction, while this film lies on the unreacted crystal. The angle was not scored, and the height and any barrier are unchecked.", "properties": {}}, "known_limit": "There is no Hubbard U, and no spin unless the metal is a magnet, so the oxide's metal ions at the cut face may be poorly described.", "caution": "Some of these results are doubtful; see the notes after them.", "work_of_adhesion_J_per_m2": 2.39, "work_to_part_J_per_m2": 2.87, "work_to_part_before_sides_relax_J_per_m2": 3.51, "work_to_part_by_PET_MAD_J_per_m2": 2.57, "given_back_as_sides_relax_J_per_m2": {"film": 0.23, "ceramic": 0.41}, "contact_angle_degrees": 0, "metal_surface_energy_J_per_m2": 1.2, "ceramic_surface_energy_mean_of_both_faces_J_per_m2": 1.89, "first_layer_above_highest_ceramic_atom_angstrom": 1.5, "first_layer_to_nearest_ceramic_atom": {"Al–O": {"least_angstrom": 1.82, "mean_angstrom": 2.38, "film_atoms": 9, "film_atoms_near_the_least": 4, "near_means_within_angstrom": 0.35}, "Al–Co": {"least_angstrom": 2.39, "mean_angstrom": 2.81, "film_atoms": 9, "film_atoms_near_the_least": 6, "near_means_within_angstrom": 0.35}, "Al–Pt": {"least_angstrom": 2.51, "mean_angstrom": 2.94, "film_atoms": 9, "film_atoms_near_the_least": 6, "near_means_within_angstrom": 0.35}}, "in_the_top_angstrom_of_a_cell_of_the_bare_face": "1 O, 1 Co and 1 Pt", "area_angstrom2": 69.0, "film_principal_strains": [0.026, -0.0604], "angle_as_laid_between_film_shortest_in_plane_bond_and_face_shortest_repeat_degrees": 47.5, "k_mesh": [3, 3, 1], "crystals": ["PtCoO₂ is indexed in R-3m, with a = 2.811 Å, c = 17.763 Å, as DFT relaxed it. It started from the Materials Project's entry mp-19210, which PET-MAD relaxed first."], "structure_relaxed_by_PET_MAD": {"cell_angstrom": [[5.623, 6.14, 0.0], [-5.623, 6.14, 0.0], [0.0, 0.0, 26.948]], "elements": ["O", "O", "O", "O", "Co", "Co", "Co", "Co", "Pt", "Pt", "Pt", "Pt", "O", "O", "O", "O", "O", "O", "O", "O", "Co", "Co", "Co", "Co", "Pt", "Pt", "Pt", "Pt", "O", "O", "O", "O", "O", "O", "O", "O", "Co", "Co", "Co", "Co", "Pt", "Pt", "Pt", "Pt", "O", "O", "O", "O", "O", "O", "O", "O", "Co", "Co", "Co", "Co", "Pt", "Pt", "Pt", "Pt", "O", "O", "O", "O", "Al", "Al", "Al", "Al", "Al", "Al", "Al", "Al", "Al", "Al", "Al", "Al", "Al", "Al", "Al", "Al", "Al", "Al", "Al", "Al", "Al", "Al", "Al", "Al", "Al", "Al", "Al", "Al", "Al", "Al", "Al", "Al", "Al", "Al", "Al", "Al"], "positions_angstrom": [[2.811, 3.188, 5.5], [-0.001, 3.188, 5.5], [-0.001, 9.327, 5.5], [-2.812, 3.188, 5.5], [-1.407, 10.397, 6.016], [1.405, 4.258, 6.016], [1.405, 10.397, 6.016], [-1.407, 4.258, 6.016], [-2.812, 7.451, 6.072], [-0.001, 1.312, 6.072], [-0.001, 7.451, 6.072], [2.811, 7.451, 6.072], [2.811, 5.479, 6.495], [-0.001, 5.479, 6.495], [-0.001, 11.619, 6.495], [-2.812, 5.479, 6.495], [-1.406, 9.992, 7.828], [1.406, 3.852, 7.828], [1.406, 9.992, 7.828], [-1.406, 3.852, 7.828], [2.811, 5.004, 8.325], [-0.0, 5.004, 8.325], [-0.0, 11.143, 8.325], [-2.811, 5.004, 8.325], [-1.405, 8.072, 8.358], [1.406, 1.933, 8.358], [1.406, 8.072, 8.358], [-1.405, 1.933, 8.358], [-1.406, 6.148, 8.867], [-4.217, 6.148, 8.867], [1.406, 6.148, 8.867], [4.217, 6.148, 8.867], [2.812, 4.502, 10.161], [0.006, 4.504, 10.162], [-0.004, 10.644, 10.162], [-2.81, 4.505, 10.161], [4.21, 5.648, 10.704], [1.414, 5.648, 10.704], [-4.22, 5.648, 10.691], [-1.401, 5.648, 10.691], [-2.811, 8.702, 10.669], [-0.002, 2.564, 10.672], [0.002, 8.704, 10.672], [2.812, 8.704, 10.68], [-2.811, 6.79, 11.221], [-0.007, 0.653, 11.226], [0.008, 6.793, 11.226], [2.812, 6.796, 11.234], [4.189, 5.122, 12.547], [1.439, 5.122, 12.548], [-4.226, 5.118, 12.512], [-1.39, 5.118, 12.512], [-2.808, 6.194, 13.133], [-0.004, 0.066, 13.13], [0.009, 6.205, 13.131], [2.814, 6.25, 13.18], [-1.417, 9.306, 13.067], [1.417, 3.166, 13.067], [1.387, 9.344, 13.088], [-1.386, 3.204, 13.087], [-1.4, 7.349, 13.677], [-4.22, 7.349, 13.677], [1.38, 7.383, 13.726], [4.246, 7.383, 13.726], [4.317, 12.669, 15.303], [5.911, 10.524, 14.961], [2.813, 15.411, 15.191], [2.814, 10.373, 15.005], [4.505, 8.141, 15.368], [1.31, 12.671, 15.303], [6.744, 14.279, 15.368], [8.438, 11.979, 15.563], [5.339, 16.662, 14.957], [4.694, 14.526, 17.26], [6.437, 12.333, 17.346], [8.434, 10.352, 17.587], [2.811, 12.456, 17.512], [4.56, 10.318, 17.309], [6.552, 8.389, 17.261], [1.064, 10.314, 17.306], [2.813, 8.173, 17.428], [4.815, 6.191, 17.343], [4.686, 12.408, 19.454], [6.56, 10.361, 19.454], [2.812, 14.454, 19.454], [2.812, 10.361, 19.454], [4.686, 8.315, 19.454], [0.938, 12.408, 19.454], [6.56, 14.454, 19.454], [8.435, 12.408, 19.454], [4.686, 16.501, 19.454], [4.686, 14.454, 21.448], [6.56, 12.408, 21.448], [8.435, 10.361, 21.448], [2.812, 12.408, 21.448], [4.686, 10.361, 21.448], [6.56, 8.315, 21.448], [0.938, 10.361, 21.448], [2.812, 8.315, 21.448], [4.686, 6.268, 21.448]]}, "structure_relaxed_by_DFT": {"cell_angstrom": [[5.623, 6.14, 0.0], [-5.623, 6.14, 0.0], [0.0, 0.0, 26.948]], "elements": ["O", "O", "O", "O", "Co", "Co", "Co", "Co", "Pt", "Pt", "Pt", "Pt", "O", "O", "O", "O", "O", "O", "O", "O", "Co", "Co", "Co", "Co", "Pt", "Pt", "Pt", "Pt", "O", "O", "O", "O", "O", "O", "O", "O", "Co", "Co", "Co", "Co", "Pt", "Pt", "Pt", "Pt", "O", "O", "O", "O", "O", "O", "O", "O", "Co", "Co", "Co", "Co", "Pt", "Pt", "Pt", "Pt", "O", "O", "O", "O", "Al", "Al", "Al", "Al", "Al", "Al", "Al", "Al", "Al", "Al", "Al", "Al", "Al", "Al", "Al", "Al", "Al", "Al", "Al", "Al", "Al", "Al", "Al", "Al", "Al", "Al", "Al", "Al", "Al", "Al", "Al", "Al", "Al", "Al", "Al", "Al"], "positions_angstrom": [[2.811, 3.188, 5.5], [-0.001, 3.188, 5.5], [-0.001, 9.327, 5.5], [-2.812, 3.188, 5.5], [-1.407, 10.397, 6.016], [1.405, 4.258, 6.016], [1.405, 10.397, 6.016], [-1.407, 4.258, 6.016], [-2.812, 7.451, 6.072], [-0.001, 1.312, 6.072], [-0.001, 7.451, 6.072], [2.811, 7.451, 6.072], [2.811, 5.479, 6.495], [-0.001, 5.479, 6.495], [-0.001, 11.619, 6.495], [-2.812, 5.479, 6.495], [-1.406, 9.992, 7.828], [1.406, 3.852, 7.828], [1.406, 9.992, 7.828], [-1.406, 3.852, 7.828], [2.811, 5.004, 8.325], [0.0, 5.004, 8.325], [0.0, 11.143, 8.325], [-2.811, 5.004, 8.325], [-1.405, 8.072, 8.358], [1.406, 1.933, 8.358], [1.406, 8.072, 8.358], [-1.405, 1.933, 8.358], [-1.406, 6.148, 8.867], [-4.217, 6.148, 8.867], [1.406, 6.148, 8.867], [4.217, 6.148, 8.867], [2.812, 4.496, 10.164], [0.005, 4.499, 10.163], [-0.005, 10.639, 10.163], [-2.811, 4.501, 10.161], [4.21, 5.648, 10.704], [1.413, 5.648, 10.704], [-4.221, 5.649, 10.691], [-1.401, 5.649, 10.691], [-2.811, 8.696, 10.674], [-0.001, 2.558, 10.672], [0.001, 8.698, 10.672], [2.812, 8.7, 10.672], [-2.811, 6.787, 11.222], [-0.007, 0.651, 11.219], [0.008, 6.79, 11.219], [2.812, 6.794, 11.221], [4.191, 5.112, 12.534], [1.432, 5.112, 12.534], [-4.227, 5.117, 12.494], [-1.395, 5.117, 12.494], [-2.811, 6.176, 13.144], [-0.005, 0.041, 13.154], [0.006, 6.181, 13.154], [2.812, 6.23, 13.194], [-1.413, 9.294, 13.064], [1.414, 3.154, 13.065], [1.392, 9.331, 13.044], [-1.391, 3.191, 13.044], [-1.403, 7.332, 13.69], [-4.219, 7.332, 13.69], [1.377, 7.384, 13.716], [4.246, 7.384, 13.716], [4.342, 12.655, 15.314], [5.933, 10.523, 14.96], [2.812, 15.419, 15.179], [2.812, 10.381, 14.988], [4.498, 8.168, 15.338], [1.282, 12.655, 15.314], [6.75, 14.308, 15.338], [8.435, 11.996, 15.552], [5.314, 16.662, 14.96], [4.725, 14.591, 17.188], [6.448, 12.364, 17.31], [8.435, 10.373, 17.548], [2.812, 12.545, 17.462], [4.529, 10.387, 17.265], [6.523, 8.451, 17.188], [1.096, 10.387, 17.265], [2.812, 8.22, 17.371], [4.8, 6.225, 17.31], [4.687, 12.42, 19.419], [6.561, 10.374, 19.419], [2.812, 14.467, 19.419], [2.812, 10.374, 19.419], [4.687, 8.328, 19.419], [0.938, 12.42, 19.419], [6.561, 14.467, 19.419], [8.435, 12.42, 19.419], [4.687, 16.514, 19.419], [4.687, 14.467, 21.413], [6.561, 12.421, 21.413], [8.435, 10.374, 21.413], [2.812, 12.421, 21.413], [4.687, 10.374, 21.413], [6.561, 8.328, 21.413], [0.938, 10.374, 21.413], [2.812, 8.328, 21.413], [4.687, 6.281, 21.413]]}, "work_of_adhesion_is_capped": "The calculated work to part is larger than the metal's own work of cohesion, so the work of adhesion is the latter. The work to part is the interface's, and a margin of under about 0.1 J/m² doesn't settle which would break first.", "notes_on_the_results": {"warnings": ["The first layer's atoms have moved sideways against one another by 0.5 Å in rms, so that layer has turned or rearranged under the rest of the film, and the results are for that structure. In PET-MAD this placing takes 2.57 J/m² to part, against a median of 2.57 for all 16.", "By PET-MAD's energies of known phases, these two would react, by 1.36 eV an atom. This is their contact before any new phase has grown."]}, "run_times": ["search of a film's placings with PET-MAD (100 atoms): 52 s on 16 vCPUs (AMD EPYC).", "r²SCAN+rVV10 relaxation of a slab, 5 runs (36 to 100 atoms): 43 to 304 s each on 16 vCPUs (AMD EPYC, Intel Xeon)."]}